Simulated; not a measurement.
{"formula": "InGaF4", "space_group": "C2/c", "property": "elastic stiffness", "method": {"name": "r²SCAN, from the stresses under strains of about 1% with the atoms relaxed, at 0 K", "program": "dft", "known_error": "In our tests of r²SCAN on semiconductors and insulators without moments, the bulk modulus was typically 6% from the measured one (167 crystals), and the shear modulus 4%, mostly too high (57)."}, "notes": ["The constants are the independent ones, in Voigt's notation, with x along a and y in the plane of a and b.", "The first three moduli are a polycrystal's, as Hill's means of Reuss's and Voigt's bounds, and they give the sound speeds and the Debye temperature. The hydrostatic bulk modulus is a single crystal's, in the limit of zero pressure. The minimum conductivity is Cahill's estimate of what vibrations alone would carry in the same solid fully disordered, at high temperature, and isn't the crystal's.", "An elastically stable crystal can still have unstable vibrations.", "The remaining notes are on the crystal's structure and ground state.", "The gap of a halide in r²SCAN is typically 25 to 35% too narrow, by our tests."], "caution": "Some of these results are doubtful; see the notes after them.", "structure": {"cell": {"a": 13.333, "b": 5.036, "c": 5.349, "beta": 108.03}, "sites": [["In", "4e", 0, 0.2327, 0.25], ["Ga", "4c", 0.25, 0.25, 0], ["F", "8f", 0.1131, 0.3744, 0.9171], ["F", "8f", 0.2107, 0.0458, 0.6795]], "relaxed_in": "r²SCAN", "starting_structure": "a calculated one from the Open Quantum Materials Database"}, "values": {"bulk_modulus_GPa": 40.5, "shear_modulus_GPa": 22.2, "young_modulus_GPa": 56.3, "poisson_ratio": 0.27, "elastically_stable": true, "elastic_constants_GPa": {"C11": 73.9, "C12": 23.0, "C13": 31.7, "C22": 63.3, "C23": 29.5, "C33": 60.9, "C44": 52.7, "C55": 20.3, "C66": 26.2, "C15": 7.7, "C25": 2.0, "C35": -14.3, "C46": -3.4}, "density_g_per_cm3": 5.07, "hydrostatic_bulk_modulus_GPa": 40.3, "bulk_modulus_bounds_GPa": [40.3, 40.7], "shear_modulus_bounds_GPa": [16.9, 27.4], "universal_anisotropy_index": 3.1, "bulk_over_shear_modulus": 1.83, "young_moduli_along_x_y_z_GPa": [43.9, 44.3, 24.8], "linear_compressibilities_along_x_y_z_per_TPa": [6.21, 8.89, 9.73], "longitudinal_sound_speed_km_per_s": 3.72, "transverse_sound_speed_km_per_s": 2.09, "mean_sound_speed_km_per_s": 2.33, "debye_temperature_K": 286, "minimum_lattice_thermal_conductivity_W_per_m_K": 0.75}, "ground_state": {"method": "r²SCAN", "program": "dft", "energy_above_hull_meV_per_atom": 0, "magnetic_order": "none"}, "notes_on_the_results": {"notes": ["The crystal is so anisotropic that its polycrystal's shear modulus, and what follows from that, is only a rough guide."]}, "run_times": {"this_property": ["r²SCAN relaxation in a fixed cell for the elastic constants, 9 runs (12 atoms, 120 k-points): from 6 s (1 step) to 14 s (5 steps) on 16 vCPUs (AMD EPYC), summing to 1.7 min."]}}